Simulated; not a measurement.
{"formula": "CsAg2CeCl6", "space_group": "R-3", "property": "magnetic ground state among collinear orders", "method": {"name": "r²SCAN+U (U = 1 eV on Ce)", "program": "dft", "known_error": "On oxides and halides of Ce and uranium we have tested it on only two measured magnets, which are too few to give its error."}, "notes": ["The moments are spins alone, and a site's is that within a sphere whose radius is about 0.4 of its atom's shortest bond.", "The electrons with a U may settle in several states, and this is the lowest that a search found in this cell. The moment on Ce is the spin alone, without the orbital moment, which opposes the spin and is usually larger.", "In our tests on UO₂, CeO₂ and CeF₃, the gap in r²SCAN+U was about 1 to 3 eV too narrow (against the measured gaps in Chen and Kaltsoyannis, J. Phys. Chem. C 126, 11426, 2022; Lukens et al., Chemical Science, 2023; and Itoh et al., Journal of Luminescence, 2009)."], "caution": "Some of these results are doubtful; see the notes after them.", "values": {"magnetic_order": "ferromagnetic", "kind_of_order_is_decided_in_this_method": false, "net_moment_μB_per_formula_unit": 1.0, "magnetisation_T": 0.034, "site_moments_μB": {"Ce": 0.99}}, "structure": {"cell": {"a": 6.907, "c": 25.223}, "sites": [["Cs", "3a", 0, 0, 0], ["Ag", "6c", 0, 0, 0.1694], ["Ce", "3b", 0, 0, 0.5], ["Cl", "18f", -0.0021, 0.3319, 0.4382]], "relaxed_in": "r²SCAN+U (U = 1 eV on Ce)", "starting_structure": "a calculated one from the Alexandria database"}, "ground_state": {"method": "r²SCAN+U", "program": "dft", "energy_above_hull_meV_per_atom": 32}, "notes_on_the_results": {"notes": ["The lowest orders that were compared lie within 1 meV per magnetic atom of each other, so in this method the crystal would order only below about 10 K, if at all, unless other pairs of spins couple more strongly.", "The crystal's relaxation moved far from the starting structure.", "The magnetic order is undecided, since the lowest states are too close to rank with confidence. One of them has opposed spins and no net moment, and the values are for another.", "This is the lowest state found from five collinear starts. With the full k-points, and relaxed only where that promised a gain, the best other state, in which the share of Ce–Ce pairs that are opposed is none at 6.91 Å and all at 9.31 Å, lies within 0.1 meV per Ce of it."]}}